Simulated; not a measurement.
{"formula": "La2Ag", "space_group": "I4/mcm", "property": "optical response and colour of a metal", "method": {"name": "r²SCAN", "program": "dft", "known_error": "In our tests on 21 metals, its reflectance near 633 nm missed the measured one by 4 percentage points in the median, but by 19 to 28 in copper, TiN and AuAl₂, and in an earlier test by 38 in VN."}, "notes": ["The spectrum is that of independent particles, without local fields or spin–orbit coupling. The free electrons' damping isn't calculated, but taken as 0.1 eV. The transitions between bands are smeared by 0.1 eV, and their lifetimes, which would smooth peaks and dips, are left out.", "A reflectance is a flat surface's at normal incidence, and the colour is that of its mirror reflection in daylight. They and ε are means over polarisations. The film is free-standing and has that mean ε, and the sunlight is AM1.5G. The sphere is far smaller than the wavelength, and a value for a range is a mean over photon energy. The dip is the lowest clear local minimum from 390 to 750 nm, and its place is only rough.", "r²SCAN puts the filled d bands of Ag too high, so any transitions from them begin too low, in a true metal by some tenths of an eV. r²SCAN misplaces the f levels of La, so the transitions from or to them are unreliable.", "The lowest plasmon is taken as the first energy at which ε₁ rises through zero with an ε₂ under 2, or under 5 if that zero is sharp. The strongest peak of energy loss can lie far higher. Over 8 eV ε₁ often grazes zero, so the plasmon can be many eV wide, and another zero could have counted. Its energy hasn't been tested against measurement."], "caution": "The crystal's structure or ground state is in some doubt; see the notes after the results.", "values": {"unscreened_plasma_energy_of_free_electrons_eV": 3.35, "least_unscreened_plasma_energy_over_polarisations_eV": 3.08, "polarisation_of_plasmon_and_onset": "along c", "lowest_plasmon_eV": 9.65, "interband_onset_eV": null, "reflectance_percent": {"450 nm": 62, "550 nm": 71, "633 nm": 70, "650 nm": 71}, "permittivity_at_633_nm": {"ε1": -13, "ε2": 16}, "dip_in_reflectance": {"wavelength_nm": 600, "reflectance_percent": 68}, "interband_ε2": {"0.5 eV": 114, "0.75 eV": 80, "1 eV": 51, "1.25 eV": 39, "1.5 eV": 28, "2 eV": 16, "3 eV": 6.6, "5 eV": 3.6}, "plasmonic_quality_−ε1/ε2_at_633_nm": 0.82, "colour_CIELAB": {"L*": 87, "a*": -5, "b*": 6, "C*": 8}, "sunlight_absorbed_by_an_opaque_piece_percent": 29, "daylight_through_a_10_nm_film_percent": 26, "width_of_hyperbolic_range_eV": 0.0, "absorption_of_a_small_sphere_in_water_um2_per_um3": {"400 to 700 nm": 22, "700 to 1350 nm": 3.5}, "mean_interband_ε2_from_800_to_2500_nm": 59}, "structure": {"cell": {"a": 7.789, "c": 6.071}, "sites": [["La", "8h", 0.1569, 0.6569, 0], ["Ag", "4a", 0, 0, 0.25]], "relaxed_in": "r²SCAN", "starting_structure": "a calculated one from the Alexandria database"}, "ground_state": {"method": "r²SCAN", "program": "dft", "energy_above_hull_meV_per_atom": 33, "magnetic_order": "none"}, "notes_on_the_results": {"notes": ["The free electrons' plasma energy is 3.35 eV (3.1 across c and 3.8 along c). The plasmon is given for light polarised along c, where the crystal conducts best. With the transitions between bands, the lowest plasmon lies at 9.65 eV, where that polarisation's ε₁ rises through zero and ε₂, with the free electrons' part, is 1.0.", "Up to 8 eV, the mean ε₂ of the transitions between bands has local peaks of 4.6 at 5.4 eV and 3.2 at 7.3 eV. For light polarised along c, the ε₂ of the transitions between bands is already over 1 at 0.3 eV, the lowest energy that is looked at, so no onset is given. A clear window, in which it stays under 1 just above the plasmon, is looked for only where the plasmon lies under 5 eV.", "At 633 nm, depending on the polarisation, it reflects 71% across c and 67% along c, a contrast of 3 points by the unrounded values.", "Between 0.5 and 5 eV, a small sphere of it in water absorbs with its most prominent peak at 4.48 eV, where its cross-section for each volume is 132 μm² per μm³ and ε is −2.9 + 2.7i. The sphere's plasmon needs ε₁ near −3.5 and a small ε₂.", "The remaining notes are on the crystal's structure and ground state.", "The crystal lies 33 meV per atom above another structure of this formula, one built by analogy with a form of La₂Au, in space group Pnma."]}, "run_times": {"this_property": ["r²SCAN single point with independent-particle optics (6 atoms, 7×7×7 k-mesh, 141 bands, k·p interpolation between the k-points): 53 s on 4 vCPUs (AMD EPYC)."]}}